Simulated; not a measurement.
{"formula": "Pd5InSe", "space_group": "P4/mmm", "property": "relaxed structure and formation energy", "method": {"name": "r²SCAN", "program": "dft", "known_error": "On alloys and other crystals with few anions or none in our tests, it missed measured formation enthalpies by 0.05 eV per atom and volumes by 1.5% on average."}, "notes": ["A learned potential took the relaxation's first steps, and DFT finished it. No distortion of lower symmetry was looked for, except any that an order of spins or orbitals brings, so the crystal may be unstable against one.", "The hull is built from a list of measured and predicted phases of these elements, in the same method. Most of those were relaxed by a learned potential and then loosely by DFT, which in a few left the potential's cell as it was.", "In our tests the cohesive energies of 22 transition metals missed by 0.4 eV per atom on average, and a compound carries its elements' errors in proportion.", "The states at the Fermi level are averaged over about 0.1 eV.", "A label such as Pd1 counts that element's sites, in the structure's order.", "Our list of phases has no other structure of this formula, so none was compared."], "values": {"formation_energy_eV_per_atom": -0.411, "energy_above_hull_meV_per_atom": 1, "cohesive_energy_eV_per_atom": 4.04, "band_gap_eV": 0.0, "states_at_fermi_level_per_eV_per_atom": 0.46, "unenhanced_sommerfeld_coefficient_mJ_per_K2_per_mol_of_atoms": 1.08, "density_g_per_cm3": 10.41, "volume_Å3_per_atom": 16.54, "magnetic_order": "none", "dimensions_of_bonding": 3, "is_polar": false, "nearest_neighbours_Å": {"Pd–Se": 2.56, "Pd–In": 2.82, "Pd–Pd": 2.82}, "neighbours": {"Pd1": "8 Pd at 2.82 Å and 4 In at 2.86 Å [cuboctahedron]", "Pd2": "2 Se at 2.56 Å (105° apart), 7 Pd (2 at 2.82, 4 at 2.86 and 1 at 3.13 Å) and 2 In at 2.82 Å", "In": "12 Pd (8 at 2.82 and 4 at 2.86 Å) [cuboctahedron]", "Se": "8 Pd at 2.56 Å [SePd₈ cube]"}, "lowest_mixture_of_other_formulas": [{"formula": "Pd8In2Se", "space_group": "P4/mmm", "share_of_atoms": 0.673, "formation_energy_eV_per_atom": -0.448, "structure_is_from": "the Materials Project"}, {"formula": "Pd7Se4", "space_group": "P2_12_12", "share_of_atoms": 0.225, "formation_energy_eV_per_atom": -0.302, "structure_is_from": "the Materials Project"}, {"formula": "Pd4In", "space_group": "I4/m", "share_of_atoms": 0.102, "formation_energy_eV_per_atom": -0.414, "structure_is_from": "our own calculations"}], "energy_above_that_mixture_meV_per_atom": 1}, "structure": {"cell": {"a": 4.048, "c": 7.065}, "sites": [["Pd", "1a", 0, 0, 0], ["Pd", "4i", 0, 0.5, 0.2788], ["In", "1c", 0.5, 0.5, 0], ["Se", "1b", 0, 0, 0.5]], "relaxed_in": "r²SCAN", "before_relaxation": {"source": "a calculated one from the Materials Project", "space_group": "P4/mmm", "cell": {"a": 4.055, "c": 7.069}, "sites": [["Pd", "1a", 0, 0, 0], ["Pd", "4i", 0, 0.5, 0.2789], ["In", "1c", 0.5, 0.5, 0], ["Se", "1b", 0, 0, 0.5]]}}, "notes_on_the_results": {"notes": ["The formation energy is relative to fcc Pd (ferromagnetic in r²SCAN, unlike the real metal; the moments lower it by about 10 meV per atom), tetragonal In and trigonal Se.", "The relaxed crystal is itself among the listed phases, one from the Materials Project, and the Materials Project or the COD lists a sample in its space group.", "No lower state came from starting with parallel spins."]}, "run_times": {"relaxation_and_ground_state": ["r²SCAN single point, 5 runs (7 atoms): from 8 s (294 k-points, light settings) to 46 s (294 k-points, spin-polarised, light settings) on 4 vCPUs, summing to 1.8 min.", "r²SCAN relaxation (7 atoms, 384 k-points, 6 steps): 85 s on 4 vCPUs (Intel Xeon).", "r²SCAN single point with band energies (7 atoms, 384 k-points, bands at 175 k-points): 31 s on 4 vCPUs (Intel Xeon).", "Together these used 15 vCPU-minutes."]}}